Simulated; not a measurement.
{"formula": "TiNiPdPt", "space_group": "I-4m2", "property": "magnetic ground state among collinear orders", "method": {"name": "r²SCAN", "program": "dft", "known_error": "On metals of V to Ni other than oxides and halides in our tests, it told rightly whether a magnet has a net moment or is an antiferromagnet in 82 of 96, made strong magnets' net moments 14% too large on average, and gave moments to 13 of 22 that have no magnetic order. Its competing phases and elements may have used any of our builds. Put on one zero, their energies agreed within 0.13 meV per atom in nine of ten, but about one magnetic run in fifty ended in another state."}, "notes": ["The moments are spins alone, and a site's is that within a sphere whose radius is about 0.4 of its atom's shortest bond.", "The values with spin–orbit coupling rest on a further run, with no atom moved and the spins started along c. All the others leave it out.", "Moments that are too large can reverse the polarisation's sign, as they do in iron.", "In our tests r²SCAN made most magnetic metals' net moments too large, a few by over half. A weak moment can be several times too large, and even a large one may not be real."], "caution": "Some of these results are doubtful; see the notes after them.", "structure": {"cell": {"a": 3.762, "c": 7.85}, "sites": [["Ti", "2a", 0, 0, 0], ["Ni", "2c", 0, 0.5, 0.25], ["Pd", "2d", 0, 0.5, 0.75], ["Pt", "2b", 0, 0, 0.5]], "relaxed_in": "r²SCAN", "starting_structure": "a calculated one from the Alexandria database"}, "values": {"magnetic_order": "ferromagnetic", "kind_of_order_is_decided_in_this_method": false, "net_moment_μB_per_formula_unit": 0.21, "magnetisation_T": 0.045, "site_moments_μB": {"Ti": -0.08, "Ni": 0.29, "Pd": 0.05}, "spin_polarisation_at_fermi_level_percent": -37, "with_spin_orbit": {"sizes_of_spin_moments_μB": {"Ni": 0.26}, "net_spin_moment_μB_per_formula_unit": 0.2}, "without_it_on_the_same_k_points": {"sizes_of_spin_moments_μB": {"Ni": 0.28}, "net_spin_moment_μB_per_formula_unit": 0.21}, "list_of_orders": [{"order": "parallel spins", "energy_meV_per_magnetic_atom": 0}, {"order": "spins opposed in all of the Ni–Ni pairs at 4.74 Å", "energy_meV_per_magnetic_atom": 2.7}, {"order": "no moments", "energy_meV_per_magnetic_atom": 5.5}]}, "ground_state": {"method": "r²SCAN", "program": "dft", "energy_above_hull_meV_per_atom": 87}, "notes_on_the_results": {"notes": ["By their coarse meshes of k-points, the list's energies can be several meV off.", "The polarisation is averaged over about 0.1 eV, and is negative since it favours the minority spin.", "The magnetic order is undecided, since the lowest states are too close to rank with confidence. The values are for one of them. DFT often gives a metal weak moments that the real one lacks, so this one's may not be real.", "This is the lowest state found from five collinear starts. The list's distances and energies, per Ni, are from rougher runs with fewer k-points, on the structure relaxed from parallel spins. With the two compared states relaxed and with the full k-points, the best other state lies 2.5 meV per Ni higher."]}}